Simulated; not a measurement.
{"formula": "Li2ThSnCl8", "space_group": "P-1", "property": "spin–orbit splittings at the band edges", "method": {"name": "r²SCAN with spin–orbit coupling", "program": "dft", "known_error": "In our tests on 11 semiconductors with no atom heavier than tellurium, r²SCAN's split-off energies were typically 5% under the measured ones (in Carrier and Wei, arXiv:cond-mat/0403409), while its gaps are usually too narrow, and its spin splittings have had only one test against measurement (Sakano et al., arXiv:1205.3005)."}, "notes": ["The bands, and so the gap, were made self-consistent with spin–orbit coupling, with no atom moved.", "The crystal has an inversion, which with time reversal keeps every level twofold, so no band's spins are split.", "Coordinates of k are in the reciprocal axes of the conventional cell.", "The remaining notes are on the crystal's structure and ground state.", "The gap of a halide in r²SCAN+rVV10 is typically 25 to 35% too narrow, by our tests."], "structure": {"cell": {"a": 6.309, "b": 6.535, "c": 8.562, "alpha": 72.21, "beta": 90.04, "gamma": 78.61}, "sites": [["Li", "2i", 0.4535, 0.363, 0.6716], ["Th", "1a", 0, 0, 0], ["Sn", "1b", 0, 0, 0.5], ["Cl", "2i", 0.1088, 0.2382, 0.1817], ["Cl", "2i", 0.1011, 0.2592, 0.7024], ["Cl", "2i", 0.3952, 0.7465, 0.0572], ["Cl", "2i", 0.4122, 0.7403, 0.5533]], "relaxed_in": "r²SCAN+rVV10", "starting_structure": "a calculated one from the Alexandria database"}, "values": {"r²SCAN_gap_without_the_coupling_eV": 3.5, "r²SCAN_gap_with_the_coupling_eV": 3.45, "valence_top_at": "zone-boundary point k = (0.5, 0, −0.5)", "conduction_bottom_at": "near k = (0.08, −0.17, 0)", "valence_spin_splitting_meV": 0, "valence_spin_splitting_coefficient_α_eV_Å": 0, "conduction_spin_splitting_meV": 0, "conduction_spin_splitting_coefficient_α_eV_Å": 0}, "ground_state": {"method": "r²SCAN+rVV10", "program": "dft", "energy_above_hull_meV_per_atom": 83, "magnetic_order": "none"}, "notes_on_the_results": {"notes": ["Without the coupling, neither edge is a threefold level that lies clear of the other bands, so no split-off energy is given."]}, "run_times": {"this_property": ["r²SCAN single point (12 atoms, 40 k-points): 13 s on 4 vCPUs (Intel Xeon).", "r²SCAN single point (12 atoms, 120 k-points): 10 s on 16 vCPUs (Intel Xeon).", "r²SCAN single point with band energies, 2 runs (12 atoms, 40 k-points): 12 s (bands at 145 k-points) and 15 s (bands at 68 k-points) on 16 vCPUs (Intel Xeon).", "r²SCAN single point with band energies (12 atoms, 40 k-points, bands at 15 k-points): 19 s on 4 vCPUs (Intel Xeon).", "r²SCAN+SOC single point with band energies (12 atoms, 40 k-points, with a search for the band edges over many further k-points): 12 s on 16 vCPUs (Intel Xeon).", "Together these used 15 vCPU-minutes."]}}